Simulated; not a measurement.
{"formula": "CdIn2Se3S", "space_group": "P1", "property": "refractive index and optical absorption", "method": {"name": "r²SCAN+rVV10 by independent particles, moved to HSE06's gap, without excitons, local fields, phonons or spin–orbit coupling", "program": "dft", "known_error": "In our tests on 54 crystals with direct gaps over 1.2 eV, it missed the refractive index measured below the gap by 3% on average, while Abbe numbers were about a quarter too high, and absorption near the edge was often only half the measured."}, "notes": ["The onsets share the error of HSE06's gap. In our tests on 150 semiconductors to which it gave 1 to 4 eV, HSE06 missed the measured gap by 0.3 eV on average, and was up to about 1 eV too narrow in ionic ones.", "The remaining notes are on the crystal's structure and ground state.", "The gap in r²SCAN+rVV10 is typically 20 to 30% too narrow, by our tests."], "caution": "Some of these results are doubtful; see the notes after them.", "structure": {"cell": {"a": 5.815, "b": 5.845, "c": 7.043, "alpha": 65.43, "beta": 65.73, "gamma": 89.57}, "sites": [["Cd", "1a", 0, 0, 0], ["In", "1a", 0.2461, 0.7539, 0.5077], ["In", "1a", 0.4906, 0.5056, 0.0027], ["Se", "1a", 0.0851, 0.141, 0.2809], ["Se", "1a", 0.6254, 0.587, 0.2806], ["Se", "1a", 0.8564, 0.3748, 0.7256], ["S", "1a", 0.3897, 0.8871, 0.7406]], "relaxed_in": "r²SCAN+rVV10", "starting_structure": "a calculated one from the Open Quantum Materials Database"}, "values": {"refractive_index_at_long_wavelengths": 2.52, "electronic_permittivity": 6.37, "refractive_index_at_589_nm": 2.85, "refractive_index_at_589_nm_by_polarisation": {"at 56° from b": 2.8, "at 30° from c": 2.88, "at 35° from b": 2.89}, "birefringence_at_long_wavelengths": 0.04, "birefringence_at_589_nm": 0.089, "abbe_number": null, "onset_of_direct_absorption_at_1_per_μm_eV": 2.02, "onset_above_band_gap_eV": 0.04, "onset_of_direct_absorption_at_10_per_μm_eV": 3.08, "direct_absorption_at_589_nm_per_μm": 2.0, "efficiency_of_an_ideal_solar_cell_0.5_μm_thick_by_direct_absorption_percent": 21.5}, "ground_state": {"method": "r²SCAN+rVV10", "program": "dft", "energy_above_hull_meV_per_atom": 17, "magnetic_order": "none"}, "notes_on_the_results": {"notes": ["Every transition is moved up by 0.48 eV, which makes the least direct gap 1.98 eV, as in HSE06. That is also its band gap.", "The transition across r²SCAN+rVV10's least direct gap, at Γ, is allowed: its Kane energy 2|p|²/m is 6.30 eV, as a mean over polarisations. That is summed over the 2 transitions within about 0.03 eV of the lowest.", "Some polarisation reaches 1 per μm at 2.00 eV, and at 2.16 eV all of them do, a spread of 0.16 eV. The first polarisation lies at 28° from a and the last at 67° from c, 88° apart.", "Up to 9 eV, the mean ε₂, smoothed by 0.1 eV, has a peak of 10 at 6.0 eV.", "Light of 589 nm lies above the direct gap, so the index there is the real part of a complex one, which we haven't tested and which can change fast with the wavelength. The mean index rises by 0.1178 from 656 to 486 nm, for an Abbe number of 15.7, which doesn't count, since the crystal absorbs at or near those wavelengths.", "Sunlight (AM1.5G) offers 14.9 mA/cm² above the band gap of 1.98 eV, of which a film 500 nm thick on a mirror, with no reflection at its front, absorbs 13.9. With only the radiative loss of a perfect absorber with that gap, a film's efficiency would be 21.5%.", "Spin–orbit coupling, which is left out, narrows the band gap by 0.09 eV, and may move the onsets by as much."]}, "run_times": {"this_property": ["HSE06 single point (7 atoms, 4×4×4 k-mesh): 24 s on 16 vCPUs (Intel Xeon).", "r²SCAN+rVV10 single point with independent-particle optics (7 atoms, 100 k-points, 86 bands, k·p interpolation between the k-points): 89 s on 4 vCPUs (Intel Xeon).", "r²SCAN+rVV10 single point with independent-particle optics (7 atoms, 100 k-points, 1 k-point for the optics, 14 empty bands): 55 s on 4 vCPUs (Intel Xeon).", "Together these used 16 vCPU-minutes."]}}